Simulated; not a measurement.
{"formula": "RbSnSeS2", "space_group": "P-1", "property": "band gap", "method": {"name": "HSE06, without phonons or spin–orbit coupling, but for the values that name the coupling", "program": "dft", "known_error": "In our tests on 150 semiconductors to which it gave 1 to 4 eV, HSE06 missed the measured gap by 0.3 eV on average, and was up to about 1 eV too narrow in ionic ones."}, "notes": ["HSE06's band edges were sought on its k-mesh, at points where the ground state's bands lie at or near their edges, and where its own levels pointed to a narrower gap. So a place that symmetry doesn't fix is usually taken from those bands, and is only rough.", "The change that spin–orbit coupling makes to the gap is from HSE06 made self-consistent with it.", "Coordinates of k are in the reciprocal axes of the conventional cell."], "structure": {"cell": {"a": 6.761, "b": 6.54, "c": 7.998, "alpha": 92.98, "beta": 115.88, "gamma": 110.58}, "sites": [["Rb", "2i", 0.2376, 0.1778, 0.3685], ["Sn", "2i", 0.2293, 0.5266, 0.9316], ["Se", "2i", 0.1917, 0.6431, 0.6152], ["S", "2i", 0.234, 0.6839, 0.2156], ["S", "2i", 0.321, 0.201, 0.9451]], "relaxed_in": "r²SCAN+rVV10", "starting_structure": "a calculated one from the Open Quantum Materials Database"}, "values": {"band_gap_eV": 2.17, "gap_type": "indirect", "valence_top_at": "zone-boundary point k = (0.5, −0.5, 0)", "conduction_bottom_at": "zone-boundary point k = (0, 0.5, 0)", "least_direct_gap_eV": 2.42, "least_direct_gap_at": "near k = (0.14, −0.11, 0.06)", "band_gap_with_spin_orbit_eV": 2.17, "least_direct_gap_with_spin_orbit_eV": 2.41}, "ground_state": {"method": "r²SCAN+rVV10", "program": "dft", "energy_above_hull_meV_per_atom": 5, "band_gap_eV": 1.54, "band_gap_with_spin_orbit_eV": 1.54, "magnetic_order": "none"}, "run_times": {"this_property": ["HSE06 single point with band energies, 2 runs (10 atoms): 11 s (18 k-points, bands at 3 k-points) and 20 s (36 k-points, bands at 10 k-points) on 16 vCPUs (AMD EPYC).", "HSE06+SOC single point with band energies (10 atoms, 18 k-points, bands at 3 k-points): 62 s on 16 vCPUs (AMD EPYC).", "Together these used 25 vCPU-minutes."]}}